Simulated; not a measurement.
{"formula": "AgAlGeSe4", "space_group": "I-4", "property": "effective masses", "method": {"name": "r²SCAN+rVV10 without spin–orbit coupling or phonons, as the bare bands' conductivity masses, averaged over each edge's carriers at 300 K", "program": "The DFT code and BoltzTraP2 26.3.1", "known_error": "In our tests against HSE06 with spin–orbit coupling, r²SCAN's mean masses were 8% off for the electrons of 12 semiconductors and 13% off for the holes of nine, which were mostly too light."}, "notes": ["A carrier's mass is the harmonic mean over directions.", "The distance to the next band is the least at one k-point, among the states within 0.1 eV of the edge.", "Coordinates of k are in the reciprocal axes of the conventional cell.", "The remaining notes are on the crystal's structure and ground state.", "r²SCAN+rVV10 puts Cu's and Ag's filled d levels too high, so such a compound's gap is typically 0.6 to 1.1 eV too narrow, and can close."], "caution": "Some of these results are doubtful; see the notes after them.", "values": {"electron_mass_mₑ": 0.77, "electron_masses_by_direction_mₑ": {"in the ab plane": 0.66, "along c": 1.2}, "electron_density_of_states_mass_mₑ": 1.5, "effective_density_of_conduction_states_at_300_K_per_cm3": 4.5e+19, "conduction_bottom_at": "Γ", "distance_to_the_next_conduction_band_eV": 1.04, "hole_mass_mₑ": 1.4, "hole_masses_by_direction_mₑ": {"in the ab plane": 1.2, "along c": 2.2}, "hole_density_of_states_mass_mₑ": 3.9, "effective_density_of_valence_states_at_300_K_per_cm3": 1.9e+20, "valence_top_at": "near k = (0.63, 0.08, 0)", "distance_to_the_next_valence_band_eV": 0.37}, "structure": {"cell": {"a": 5.898, "c": 10.236}, "sites": [["Ag", "2a", 0, 0, 0], ["Al", "2b", 0, 0, 0.5], ["Ge", "2c", 0, 0.5, 0.25], ["Se", "8g", 0.2313, 0.2355, 0.3632]], "relaxed_in": "r²SCAN+rVV10", "starting_structure": "a calculated one from the Alexandria database"}, "ground_state": {"method": "r²SCAN+rVV10", "program": "dft", "energy_above_hull_meV_per_atom": 3, "magnetic_order": "none"}, "notes_on_the_results": {"notes": ["With spin–orbit coupling the conduction bottom is at a point near k = (0.5, 0.49, 0.01), so the electrons' masses may differ from these."]}, "run_times": {"this_property": ["r²SCAN+rVV10 single point with band energies, 3 runs (7 atoms, 4×4×4 k-mesh): from 8 s (bands at 1 k-point) to 19 s (bands at 48 k-points) on 4 vCPUs (AMD EPYC), summing to 44 s.", "r²SCAN+rVV10 single point with band energies, 4 runs (7 atoms, 4×4×4 k-mesh): from 15 s (bands at 320 k-points) to 19 s (bands at 246 k-points) on 16 vCPUs (AMD EPYC), summing to 70 s.", "BoltzTraP2, band interpolation and Boltzmann transport (7 atoms, 4 bands, 591 irreducible k-points): 26 s on 4 vCPUs (AMD EPYC).", "Together these used 23 vCPU-minutes."]}}